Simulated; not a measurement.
{"material": "amorphous Ga₀.₆Ti₀.₄O₁.₀₃N₀.₄₄ on GaN", "family": "amorphous insulators on GaN and silicon carbide", "design": {"channel": "GaN", "host": "Ga", "guest": "Ti", "share": 0.4, "nitrogen": 0.3}, "what": "one cell of amorphous Ga₀.₆Ti₀.₄O₁.₀₃N₀.₄₄", "formula": "Ga29Ti19N21O50", "method": "Quenched from the melt with the learned potential PET-MAD, which also gave the vibrations, and relaxed with its cell in r²SCAN (our DFT code). The gap with vibrations is from one snapshot, so its difference from the gap at rest is noisy. A gap is at Γ. It passes over one filled level for every 20 anions, and up to as many empty ones that are spread over fewer than ten atoms. The optical permittivity is from r²SCAN in VASP.", "check_against_measurements": {"summary": "Barriers for holes were compared with 18 photoemission values from three groups, mostly of simple oxides on GaN. A change of insulator within one group's values was 0.63 eV off, against 1.03 eV for predicting no change, but among the metal oxides alone it was hardly better than predicting no change. Barriers for electrons failed the same check (1.6 eV off, no better than no change), and oxynitrides, the interface's own dipole and the other properties are unchecked.", "properties": {"barrier for holes": {"bar": "missed, with an error in a change of 0.63 eV, where 0.5 was allowed and predicting no change gives 1.03", "least_change_taken_as_resolved": "0.65 eV"}}, "failed": {"barrier for electrons": "an error in a change of 1.63 eV, against a bar of 0.50 and 1.60 for predicting no change"}}, "known_limit": "Against 12 measured cases on GaN and SiC, ten of this method's conduction edges were within about 0.8 eV, as often high as low. MgO's was about 3 eV too low, and that of an oxide of Al and Ti 1.5 eV too high. So a change in the barrier for electrons between insulators was no better than predicting none.", "caveats": ["By our own rule, a cell is partly crystallised if its cations' strongest Bragg peak is over half a perfect crystal's. Glassy ones have 0.15 to 0.4 of it, and some lie between.", "The hybrid's gaps of these glasses can miss those of real films by about 2 eV either way. Silica's is 9.9 eV against a measured 8.9 (Afanas'ev and Stesmans, 2000), and MgO's barriers on GaN are 2.3 eV for holes and 0.1 for electrons, against a measured 1.2 and 2.8 (Supardan and colleagues, 2019)."], "quench_ps": 15.0, "partly_crystallised": false, "density_g_cm3": 4.51, "optical_permittivity_zz": 4.886, "gap_ev": {"r2scan": 2.654, "hse06": 3.674, "dielectric_dependent_pbe0": 4.036, "dielectric_dependent_pbe0_with_vibrations": 3.839}, "cations": {"Ga": {"anions_around": 4.138, "median_bond_angstrom": 1.9}, "Ti": {"anions_around": 5.158, "median_bond_angstrom": 1.929}}, "largest_force_left_ev_angstrom": 0.042, "structure_from_learned_potential": {"lattice_angstrom": [[11.392, 0.0, 0.0], [0.0, 11.392, 0.0], [0.0, 0.0, 11.392]], "sites_fractional": [["O", 0.1528, 0.6956, 0.5576], ["O", 0.0128, 0.9273, 0.5562], ["O", 0.931, 0.6283, 0.4383], ["N", 0.5748, 0.9013, 0.2663], ["Ga", 0.2627, 0.8804, 0.3289], ["Ga", 0.7402, 0.3893, 0.3995], ["Ga", 0.0231, 0.5411, 0.1024], ["Ga", 0.9992, 0.9173, 0.3953], ["N", 0.1163, 0.8066, 0.3592], ["Ti", 0.0969, 0.6227, 0.4117], ["O", 0.965, 0.0725, 0.9543], ["Ga", 0.7493, 0.292, 0.6149], ["Ti", 0.7952, 0.6938, 0.348], ["N", 0.1799, 0.2604, 0.3013], ["Ga", 0.1103, 0.0672, 0.8872], ["Ti", 0.9289, 0.3007, 0.0447], ["Ga", 0.4708, 0.4034, 0.1532], ["O", 0.4248, 0.4125, 0.3127], ["O", 0.8382, 0.408, 0.5323], ["Ga", 0.4907, 0.0493, 0.2471], ["O", 0.3533, 0.2938, 0.1222], ["Ga", 0.7354, 0.9425, 0.2809], ["O", 0.8195, 0.2915, 0.7668], ["Ga", 0.4755, 0.3, 0.433], ["O", 0.2535, 0.8191, 0.1676], ["O", 0.6663, 0.0707, 0.8823], ["Ga", 0.7474, 0.5168, 0.1657], ["Ti", 0.5721, 0.7703, 0.1635], ["O", 0.4608, 0.9084, 0.901], ["O", 0.0247, 0.6039, 0.9516], ["O", 0.4442, 0.7464, 0.0597], ["O", 0.3646, 0.5278, 0.1329], ["O", 0.8858, 0.8242, 0.9969], ["Ga", 0.704, 0.2281, 0.8669], ["O", 0.7965, 0.9505, 0.6498], ["O", 0.1111, 0.322, 0.6734], ["N", 0.4312, 0.0318, 0.6891], ["O", 0.7466, 0.5306, 0.3275], ["O", 0.2324, 0.0391, 0.2926], ["Ga", 0.8482, 0.1566, 0.3907], ["Ti", 0.9112, 0.9673, 0.0584], ["Ti", 0.2421, 0.3867, 0.2335], ["Ti", 0.3378, 0.9544, 0.5741], ["Ti", 0.7229, 0.7944, 0.6178], ["N", 0.8824, 0.4545, 0.0895], ["O", 0.2645, 0.7179, 0.9364], ["O", 0.8658, 0.8463, 0.3198], ["O", 0.0483, 0.9492, 0.1477], ["Ga", 0.091, 0.7969, 0.1939], ["N", 0.0125, 0.354, 0.9061], ["Ti", 0.4796, 0.1692, 0.7581], ["Ga", 0.7568, 0.7335, 0.0055], ["Ti", 0.0884, 0.1129, 0.2419], ["N", 0.7449, 0.5818, 0.909], ["N", 0.6279, 0.4041, 0.117], ["O", 0.0111, 0.2089, 0.1403], ["O", 0.0299, 0.6494, 0.2156], ["O", 0.3816, 0.2922, 0.7248], ["Ga", 0.3453, 0.1552, 0.0331], ["Ga", 0.6336, 0.4564, 0.9566], ["O", 0.2225, 0.9516, 0.9207], ["Ti", 0.2111, 0.401, 0.5892], ["O", 0.1418, 0.4239, 0.1056], ["Ga", 0.696, 0.2417, 0.1584], ["O", 0.4903, 0.6793, 0.2753], ["O", 0.3031, 0.4495, 0.9101], ["N", 0.9858, 0.0761, 0.3549], ["O", 0.88, 0.7296, 0.6335], ["O", 0.4561, 0.1402, 0.9172], ["Ti", 0.28, 0.1617, 0.4062], ["O", 0.5162, 0.5346, 0.7125], ["N", 0.6057, 0.3734, 0.5045], ["N", 0.4417, 0.1519, 0.3671], ["Ga", 0.5635, 0.5291, 0.5545], ["Ga", 0.5205, 0.7817, 0.4136], ["O", 0.5001, 0.5562, 0.9259], ["O", 0.6433, 0.8647, 0.028], ["Ga", 0.9873, 0.275, 0.7607], ["O", 0.592, 0.9141, 0.584], ["O", 0.8013, 0.0233, 0.158], ["N", 0.3836, 0.8744, 0.4374], ["O", 0.0343, 0.1145, 0.7452], ["O", 0.9385, 0.5207, 0.7296], ["Ga", 0.3182, 0.6623, 0.6063], ["Ga", 0.3879, 0.5748, 0.3429], ["O", 0.7177, 0.0422, 0.4084], ["Ti", 0.335, 0.8779, 0.0335], ["Ga", 0.8694, 0.5612, 0.5881], ["Ga", 0.2254, 0.8185, 0.8148], ["Ga", 0.0321, 0.7843, 0.635], ["N", 0.685, 0.7477, 0.4484], ["N", 0.3424, 0.8072, 0.6919], ["N", 0.4411, 0.6282, 0.4937], ["Ti", 0.4934, 0.8761, 0.746], ["Ga", 0.1754, 0.3585, 0.9516], ["O", 0.112, 0.4839, 0.4952], ["N", 0.8401, 0.1607, 0.5583], ["Ga", 0.6453, 0.6181, 0.7784], ["N", 0.7764, 0.269, 0.2966], ["N", 0.6281, 0.7764, 0.7532], ["O", 0.2915, 0.5136, 0.6738], ["O", 0.7062, 0.5939, 0.6203], ["N", 0.3944, 0.0112, 0.1072], ["Ga", 0.9371, 0.0473, 0.633], ["Ti", 0.9198, 0.5137, 0.8832], ["O", 0.6245, 0.1745, 0.6602], ["O", 0.2277, 0.5482, 0.3187], ["O", 0.5877, 0.1254, 0.1284], ["Ti", 0.5691, 0.0099, 0.9906], ["O", 0.2336, 0.0635, 0.5289], ["O", 0.2056, 0.1933, 0.9525], ["Ti", 0.6887, 0.0462, 0.5705], ["Ti", 0.4322, 0.4249, 0.8006], ["Ti", 0.3669, 0.6075, 0.9958], ["O", 0.3177, 0.3079, 0.4972], ["O", 0.0765, 0.8357, 0.7749], ["O", 0.7801, 0.2427, 0.013], ["N", 0.7213, 0.6842, 0.164], ["N", 0.5778, 0.34, 0.8515]]}, "structure_after_r2scan": {"lattice_angstrom": [[11.304, 0.26, -0.173], [0.26, 11.049, -0.128], [-0.173, -0.128, 11.878]], "sites_fractional": [["O", 0.1549, 0.6974, 0.5629], ["O", 0.0118, 0.9273, 0.5552], ["O", 0.947, 0.6251, 0.4382], ["N", 0.5811, 0.9051, 0.2684], ["Ga", 0.269, 0.8733, 0.3311], ["Ga", 0.7439, 0.3942, 0.3972], ["Ga", 0.0142, 0.5407, 0.0974], ["Ga", 0.0053, 0.9177, 0.3992], ["N", 0.1239, 0.8005, 0.3592], ["Ti", 0.1102, 0.6184, 0.4247], ["O", 0.9626, 0.0881, 0.963], ["Ga", 0.7426, 0.2954, 0.6101], ["Ti", 0.8134, 0.6873, 0.3483], ["N", 0.1872, 0.2665, 0.2989], ["Ga", 0.1012, 0.0762, 0.8862], ["Ti", 0.9315, 0.2825, 0.0297], ["Ga", 0.4761, 0.4017, 0.1566], ["O", 0.4354, 0.4147, 0.3104], ["O", 0.8446, 0.4074, 0.5278], ["Ga", 0.4906, 0.0547, 0.2351], ["O", 0.357, 0.2928, 0.1268], ["Ga", 0.741, 0.9486, 0.2758], ["O", 0.8106, 0.2905, 0.7604], ["Ga", 0.4845, 0.3013, 0.428], ["O", 0.2514, 0.8181, 0.1704], ["O", 0.647, 0.07, 0.8735], ["Ga", 0.7513, 0.5082, 0.1596], ["Ti", 0.5658, 0.7632, 0.1693], ["O", 0.4478, 0.9004, 0.9108], ["O", 0.0154, 0.6052, 0.9505], ["O", 0.4406, 0.7425, 0.0662], ["O", 0.3646, 0.5299, 0.1345], ["O", 0.8748, 0.8345, 0.0013], ["Ga", 0.7073, 0.2236, 0.8607], ["O", 0.7956, 0.9496, 0.6473], ["O", 0.1191, 0.3174, 0.6722], ["N", 0.4404, 0.0211, 0.6913], ["O", 0.7704, 0.5244, 0.3136], ["O", 0.2356, 0.0364, 0.2962], ["Ga", 0.8493, 0.1582, 0.3923], ["Ti", 0.9108, 0.9772, 0.0619], ["Ti", 0.2464, 0.3919, 0.2294], ["Ti", 0.3393, 0.9508, 0.5754], ["Ti", 0.7219, 0.7935, 0.6097], ["N", 0.8798, 0.4481, 0.0702], ["O", 0.2576, 0.7209, 0.9405], ["O", 0.8711, 0.8474, 0.3193], ["O", 0.0451, 0.9521, 0.1527], ["Ga", 0.0897, 0.7939, 0.2006], ["N", 0.0108, 0.3507, 0.9031], ["Ti", 0.4852, 0.1662, 0.7653], ["Ga", 0.75, 0.7373, 0.0115], ["Ti", 0.0892, 0.1175, 0.2474], ["N", 0.7367, 0.5852, 0.9092], ["N", 0.629, 0.4017, 0.1095], ["O", 0.0039, 0.217, 0.1495], ["O", 0.0067, 0.658, 0.2011], ["O", 0.3807, 0.2908, 0.7243], ["Ga", 0.34, 0.158, 0.032], ["Ga", 0.6281, 0.4566, 0.9561], ["O", 0.2116, 0.9527, 0.9245], ["Ti", 0.2309, 0.3889, 0.6032], ["O", 0.1442, 0.4289, 0.1023], ["Ga", 0.7048, 0.2317, 0.1533], ["O", 0.4928, 0.6851, 0.2862], ["O", 0.3005, 0.4493, 0.9148], ["N", 0.994, 0.0806, 0.358], ["O", 0.8846, 0.7198, 0.6323], ["O", 0.4389, 0.1391, 0.9126], ["Ti", 0.2883, 0.1642, 0.402], ["O", 0.5216, 0.5342, 0.7175], ["N", 0.6156, 0.3736, 0.5024], ["N", 0.4475, 0.1524, 0.3589], ["Ga", 0.5618, 0.5281, 0.5633], ["Ga", 0.5455, 0.8161, 0.4077], ["O", 0.4903, 0.5582, 0.9236], ["O", 0.6336, 0.8703, 0.0373], ["Ga", 0.9836, 0.3008, 0.7493], ["O", 0.6042, 0.9132, 0.5434], ["O", 0.8007, 0.0356, 0.1606], ["N", 0.3879, 0.8693, 0.4433], ["O", 0.0232, 0.1219, 0.7505], ["O", 0.9327, 0.4921, 0.7343], ["Ga", 0.3187, 0.6574, 0.6137], ["Ga", 0.3924, 0.5804, 0.352], ["O", 0.7258, 0.044, 0.4044], ["Ti", 0.3236, 0.8741, 0.0391], ["Ga", 0.8716, 0.5534, 0.5975], ["Ga", 0.2167, 0.8187, 0.8186], ["Ga", 0.0309, 0.7849, 0.6354], ["N", 0.7005, 0.7316, 0.4458], ["N", 0.3306, 0.8074, 0.6981], ["N", 0.4263, 0.606, 0.5039], ["Ti", 0.4761, 0.8721, 0.7645], ["Ga", 0.1713, 0.3657, 0.952], ["O", 0.1415, 0.4779, 0.5035], ["N", 0.8382, 0.1618, 0.5539], ["Ga", 0.6474, 0.626, 0.7763], ["N", 0.7677, 0.2663, 0.2961], ["N", 0.6212, 0.7872, 0.7367], ["O", 0.295, 0.5129, 0.6927], ["O", 0.7065, 0.5942, 0.6265], ["N", 0.3908, 0.0119, 0.1043], ["Ga", 0.9355, 0.0506, 0.6361], ["Ti", 0.9115, 0.512, 0.8887], ["O", 0.6198, 0.1723, 0.654], ["O", 0.2291, 0.551, 0.3175], ["O", 0.5828, 0.1269, 0.1198], ["Ti", 0.5579, 0.0133, 0.9877], ["O", 0.243, 0.0696, 0.5256], ["O", 0.1975, 0.1968, 0.9578], ["Ti", 0.6914, 0.0491, 0.5607], ["Ti", 0.4286, 0.4311, 0.8003], ["Ti", 0.358, 0.6001, 0.999], ["O", 0.3334, 0.3036, 0.4988], ["O", 0.066, 0.8379, 0.774], ["O", 0.7774, 0.2339, 0.0067], ["N", 0.7177, 0.6803, 0.1586], ["N", 0.5724, 0.335, 0.8519]]}, "run_times": ["r²SCAN and HSE06 on the channel's crystal in our DFT code (4 atoms): 11 s on 16 vCPUs (Intel Xeon).", "melt, quench and vibrations of the glass with PET-MAD, 6 runs (119 atoms): 2,695 to 4,196 s each on 4 vCPUs (AMD EPYC).", "r²SCAN relaxation of the glass in our DFT code, 6 runs (119 atoms): 353 to 992 s each on 16 vCPUs (Intel Xeon).", "levels of the glass in our DFT code, once with HSE06 and twice with dielectric-dependent PBE0, 6 runs (119 atoms): 657 to 933 s each on 16 vCPUs (Intel Xeon).", "melt and quench of the insulator on the channel with PET-MAD, 10 runs (300 atoms): 1,339 to 2,531 s each on 16 vCPUs (AMD EPYC).", "r²SCAN relaxation of the stack in our DFT code, 10 runs (390 atoms): 458 to 1,403 s each on 16 vCPUs (Intel Xeon)."]}